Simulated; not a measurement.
{"formula": "ZrPtP", "space_group": "P-6m2", "property": "relaxed structure and formation energy", "method": {"name": "r²SCAN", "program": "dft", "known_error": "On compounds other than oxides and halides in our tests, it missed measured formation enthalpies by 0.06 eV per atom and volumes by 1.6% on average. Its competing phases and elements may have used any of our builds. Put on one zero, their energies agreed within 0.13 meV per atom in nine of ten, but about one magnetic run in fifty ended in another state."}, "notes": ["A learned potential took the relaxation's first steps, and DFT finished it. No distortion of lower symmetry was looked for, except any that an order of spins or orbitals brings, so the crystal may be unstable against one.", "The values with spin–orbit coupling rest on a further run, with no atom moved. All the others leave it out.", "The hull is built from a list of measured and predicted phases of these elements, in the same method. Most of those were relaxed by a learned potential and then loosely by DFT, which in a few left the potential's cell as it was.", "In our tests the cohesive energies of 22 transition metals missed by 0.4 eV per atom on average, and a compound carries its elements' errors in proportion.", "The states at the Fermi level are averaged over about 0.1 eV.", "The formation energy is relative to ω-Zr (lower in r²SCAN than its usual form), fcc Pt and black P (measured enthalpies usually start from red P or else from white P, which lies higher).", "Our list of phases has no other structure of this formula, so none was compared."], "structure": {"cell": {"a": 4.006, "c": 3.672}, "sites": [["Zr", "1a", 0, 0, 0], ["Pt", "1d", "1/3", "2/3", 0.5], ["P", "1f", "2/3", "1/3", 0.5]], "relaxed_in": "r²SCAN", "before_relaxation": {"source": "a calculated one from the Alexandria database", "space_group": "P-6m2", "cell": {"a": 4.037, "c": 3.658}, "sites": [["Zr", "1a", 0, 0, 0], ["Pt", "1d", "1/3", "2/3", 0.5], ["P", "1f", "2/3", "1/3", 0.5]]}}, "values": {"formation_energy_eV_per_atom": -1.22, "energy_above_hull_meV_per_atom": 61, "cohesive_energy_eV_per_atom": 6.14, "band_gap_eV": 0.0, "states_at_fermi_level_per_eV_per_atom": 0.57, "unenhanced_sommerfeld_coefficient_mJ_per_K2_per_mol_of_atoms": 1.35, "density_g_per_cm3": 10.33, "volume_Å3_per_atom": 17.01, "magnetic_order": "none", "formation_energy_with_spin_orbit_eV_per_atom": -1.214, "band_gap_with_spin_orbit_eV": 0.0, "states_at_fermi_level_with_spin_orbit_per_eV_per_atom": 0.57, "dimensions_of_bonding": 3, "is_polar": false, "nearest_neighbours_Å": {"Pt–P": 2.31, "Zr–Pt": 2.95}, "neighbours": {"Zr": "6 Pt at 2.95 Å, 6 P at 2.95 Å and 2 Zr at 3.67 Å [ZrP₆ trigonal prism]", "Pt": "3 P at 2.31 Å and 6 Zr at 2.95 Å [PtP₃ trigonal plane]", "P": "3 Pt at 2.31 Å and 6 Zr at 2.95 Å"}, "shortest_distances_of_other_pairs_Å": {"Pt–Pt": 3.67}, "lowest_mixture_of_other_formulas": [{"formula": "ZrP", "space_group": "P6_3/mmc", "share_of_atoms": 0.476, "formation_energy_eV_per_atom": -1.557, "structure_is_from": "the Materials Project"}, {"formula": "ZrPt3", "space_group": "P6_3/mmc", "share_of_atoms": 0.381, "formation_energy_eV_per_atom": -1.119, "structure_is_from": "the Materials Project"}, {"formula": "PtP2", "space_group": "Pa-3", "share_of_atoms": 0.143, "formation_energy_eV_per_atom": -0.794, "structure_is_from": "the Materials Project"}], "energy_above_that_mixture_meV_per_atom": 61}, "notes_on_the_results": {"notes": ["Through its 6 P, Zr shares faces with 2 Zr, edges with 6 Zr and 6 Pt, and corners with 12 Zr (Zr–P–Zr 134°) and 6 Pt. Through its 3 P, Pt shares edges with 6 Zr, and corners with 6 Zr and 6 Pt (Pt–P–Pt 120°).", "No lower state came from starting with parallel or opposed spins."]}, "run_times": {"relaxation_and_ground_state": ["The learned potential PET-MAD, first guess at the structure, which DFT may not use (3 atoms): 12 s on 4 vCPUs (AMD EPYC).", "r²SCAN single point, 9 runs: from 5 s (3 atoms, 810 k-points, spin-polarised, light settings) to 21 s (6 atoms, 500 k-points, spin-polarised, light settings) on 4 vCPUs (AMD EPYC), summing to 85 s.", "r²SCAN relaxation (3 atoms, 10×10×10 k-mesh, 5 steps): 7 s on 4 vCPUs (AMD EPYC).", "r²SCAN relaxation (3 atoms, 5,202 k-points, 5 steps): 11 s on 16 vCPUs (AMD EPYC).", "r²SCAN single point with band energies (3 atoms, 1,100 k-points, bands at 308 k-points): 5 s on 4 vCPUs (AMD EPYC).", "r²SCAN single point with density of states (3 atoms, 3,136 k-points): 14 s on 4 vCPUs (AMD EPYC).", "r²SCAN+SOC single point with density of states (3 atoms, 3,136 k-points): 11 s on 16 vCPUs (AMD EPYC).", "Together these used 14 vCPU-minutes."]}}